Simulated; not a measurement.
{"formula": "BaSr2In2O6", "space_group": "I4mm", "property": "band gap under pressure", "method": {"name": "r²SCAN, from cells of slightly less and more volume with the shape and atoms relaxed, at 0 K", "program": "dft", "known_error": "In our tests of r²SCAN on nine mostly stiff crystals without moments, the gap's dE/d ln V was on average 1.0 eV from the measured one and its dE/dP 7 meV per GPa, though a soft crystal's error per GPa can be many times that."}, "notes": ["The remaining notes are on the crystal's structure and ground state.", "The gap of an oxide of Zn, Cd, In or tetravalent Sn in r²SCAN is often half the real one."], "caution": "Some of these results are doubtful; see the notes after them.", "structure": {"cell": {"a": 4.143, "c": 20.713}, "sites": [["Ba", "2a", 0, 0, 0], ["Sr", "2a", 0, 0, 0.1837], ["Sr", "2a", 0, 0, 0.3643], ["In", "2a", 0, 0, 0.5843], ["In", "2a", 0, 0, 0.7811], ["O", "2a", 0, 0, 0.4827], ["O", "2a", 0, 0, 0.8807], ["O", "4b", 0, 0.5, 0.1057], ["O", "4b", 0, 0.5, 0.2637]], "relaxed_in": "r²SCAN", "starting_structure": "a calculated one from the Materials Project"}, "values": {"gap_slope_with_pressure_meV_per_GPa": 16.0, "gap_slope_with_log_volume_eV": -1.69, "least_direct_gap_slope_with_log_volume_eV": -2.67, "hydrostatic_bulk_modulus_GPa": 106}, "ground_state": {"method": "r²SCAN", "program": "dft", "energy_above_hull_meV_per_atom": 46, "band_gap_eV": 1.41, "magnetic_order": "none"}, "notes_on_the_results": {"notes": ["With 2% less and more volume (steps of 0.02 in ln V), and the shape and atoms relaxed, the pressure changes by +2.21 and −2.02 GPa, which is a bulk modulus of 106 GPa. Each 1% of volume changes a by 0.28% and c by 0.44%.", "The r²SCAN gap changes by +32 meV when squeezed and by −35 meV when stretched, so dE/d ln V is −1.69 eV and dE/dP is 16.0 meV per GPa.", "The least direct gap changes by +53 meV when squeezed and by −54 meV when stretched, so its dE/d ln V is −2.67 eV and its dE/dP is 25.3 meV per GPa.", "Its elastic constants didn't settle whether the structure is mechanically stable, and these results are for it with its symmetry kept."]}, "run_times": {"this_property": ["r²SCAN relaxation in a fixed cell, 5 runs (11 atoms, 243 k-points): from 10 s (2 steps) to 15 s (5 steps) on 16 vCPUs (AMD EPYC), summing to 61 s.", "r²SCAN single point with band energies, 3 runs (11 atoms, 64 k-points, bands at 27 k-points): 12 s each on 4 vCPUs (AMD EPYC), summing to 36 s.", "Together these used 19 vCPU-minutes."]}}